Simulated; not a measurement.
{"formula": "CoSbS3", "space_group": "Pnma", "property": "spin–orbit splittings at the band edges", "method": {"name": "r²SCAN with spin–orbit coupling", "program": "dft", "known_error": "In our tests on 11 semiconductors with no atom heavier than tellurium, r²SCAN's split-off energies were typically 5% under the measured ones (in Carrier and Wei, arXiv:cond-mat/0403409), while its gaps are usually too narrow, and its spin splittings have had only one test against measurement (Sakano et al., arXiv:1205.3005)."}, "notes": ["The bands, and so the gap, were made self-consistent with spin–orbit coupling, with no atom moved.", "The crystal has an inversion, which with time reversal keeps every level twofold, so no band's spins are split.", "Coordinates of k are in the reciprocal axes of the conventional cell."], "caution": "The crystal's structure or ground state is in some doubt; see the notes after the results.", "structure": {"cell": {"a": 8.502, "b": 3.537, "c": 12.551}, "sites": [["Co", "4c", 0.1565, 0.25, 0.0463], ["Sb", "4c", 0.0191, 0.25, 0.6653], ["S", "4c", 0.1831, 0.25, 0.4925], ["S", "4c", 0.2813, 0.25, 0.2067], ["S", "4c", 0.4991, 0.25, 0.5969]], "relaxed_in": "r²SCAN", "starting_structure": "a calculated one from the Alexandria database"}, "values": {"r²SCAN_gap_without_the_coupling_eV": 0.47, "r²SCAN_gap_with_the_coupling_eV": 0.46, "valence_top_at": "Γ", "conduction_bottom_at": "near k = (0, 0.5, 0.46)", "valence_spin_splitting_meV": 0, "valence_spin_splitting_coefficient_α_eV_Å": 0, "conduction_spin_splitting_meV": 0, "conduction_spin_splitting_coefficient_α_eV_Å": 0}, "ground_state": {"method": "r²SCAN", "program": "dft", "energy_above_hull_meV_per_atom": 36, "magnetic_order": "none"}, "notes_on_the_results": {"notes": ["Without the coupling, neither edge is a threefold level that lies clear of the other bands, so no split-off energy is given.", "The remaining notes are on the crystal's structure and ground state.", "In r²SCAN, a gap as narrow as this crystal's is often half the real one, or less."]}, "run_times": {"this_property": ["r²SCAN+SOC single point with band energies (20 atoms, 48 k-points, with a search for the band edges over many further k-points): 31 s on 16 vCPUs (AMD EPYC)."]}}